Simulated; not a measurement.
{"formula": "PtTeSe4", "space_group": "C2/m", "property": "point defect", "of": {"defect": "As on Se's site", "site": ["Se", "4i", 0.3791, 0, 0.0923]}, "method": {"name": "r²SCAN+rVV10 supercell at one k-point, searched from several starting structures in PBEsol, corrected for its size, and set against HSE06's band edges", "program": "VASP 6.6.1, with our DFT code for the band edges and the permittivity, and pydefect 0.10.1 for the correction", "known_error": "Twenty-four acceptors' levels were 0.26 eV from measured ones on average, and mostly too deep; formation energies were 0.5 eV off for Schottky and Frenkel pairs, nearly all in halides, and a like calculation of neutral oxygen vacancies was 0.8 eV off."}, "notes": ["Charges from +1 to −1 were calculated, in a supercell of 48 atoms whose images lie 10.1 Å apart. There, at one mean-value k-point, away from Γ, VASP relaxed ten defect structures with PBEsol, and then, with r²SCAN+rVV10, the best at each charge that the defect held. A relaxation stops, often at its first step in the second functional, once it is predicted to gain under 4 meV more in the first or 8 meV in the second, and that gain is counted. One that runs out of steps may have up to 50 meV left. The size correction (after Kumagai and Oba) uses a static permittivity of 13 to 63 by axis, from our DFT code's perturbation theory with r²SCAN. That functional gives this crystal a direct gap of only 0.40 eV, so the permittivity is a rough one, from a coarse k-mesh that avoids the points of high symmetry. Of two sites it is on the one that is lowest at a charge of −1, by 0.22 eV in PBEsol. Its other charges were started only there, and on another site its levels may differ.", "This method can miss carriers that trap themselves on low-spin Co in its oxides, so it may miss one on Pt here, and a shallow level may in truth be deep.", "Only the nearest neighbours are listed, so longer bonds may be left out.", "The remaining notes are on the crystal's structure and ground state.", "Without spin–orbit coupling, a narrow gap in r²SCAN+rVV10 of a compound of Sb, Te, Hg or Tl can be too wide as well as too narrow."], "caution": "Some of these results are doubtful; see the notes after them.", "values": {"host_band_gap_eV": 0.43, "stable_charges": [0, -1], "transition_levels": [{"charges": "0/-1", "above_valence_band_eV": 0.01, "below_conduction_band_eV": 0.42, "kind": "shallow acceptor"}], "formation_energy_with_fermi_level_at_valence_band_top_eV": {"0": 0.66, "-1": 0.67}, "formation_energy_with_fermi_level_in_mid_gap_eV": 0.45, "growth_for_these_energies": {"favours_the_defect": "most", "chemical_potentials_from_elements_at_0_K_eV": {"As": -0.33, "Se": -0.01}, "in_equilibrium_with": ["the phases into which the crystal would decompose, in its place", "solid TeSe₂ from the Materials Project", "solid As₂Se₃ from the Materials Project", "solid Te₂Se from our own calculations"]}}, "structure": {"cell": {"a": 12.075, "b": 3.797, "c": 6.588, "beta": 101.02}, "sites": [["Pt", "2a", 0, 0, 0], ["Te", "2d", 0, 0.5, 0.5], ["Se", "4i", 0.1329, 0, 0.3474], ["Se", "4i", 0.3791, 0, 0.0923]], "relaxed_in": "r²SCAN+rVV10", "starting_structure": "a calculated one from the Open Quantum Materials Database"}, "ground_state": {"method": "r²SCAN+rVV10", "program": "our DFT code", "energy_above_hull_meV_per_atom": 63, "magnetic_order": "none"}, "notes_on_the_results": {"notes": ["Aligned by the mean electrostatic potential, HSE06's valence-band top lies 0.12 eV below r²SCAN+rVV10's, and its conduction-band bottom 0.20 eV above r²SCAN+rVV10's, whose gap is 0.11 eV with the supercell's settings. These values leave out spin–orbit coupling, which widens the ground state's gap by 0.02 eV. Unless it is said below, a deep level stays put while those edges move, so its depth changes by that edge's shift.", "The level (0/−1) is shallow: no deeper state of its hole was found by a search that began in PBEsol, and a hydrogen-like model with a calculated band mass of 0.43 free-electron masses binds it by under 0.01 eV.", "At a charge of −1, it has 2 Pt at 2.50 Å and 1 Te at 2.72 Å, where Se had 2 Pt at 2.54 Å and 1 Te at 2.80 Å.", "These energies put the crystal 63 meV per atom above its competing phases of other formulas, so it is taken as level with them, which narrows the chemical potentials' range or fixes them.", "With the Fermi level at the valence-band top, the formation energy is 1.06 eV at a charge of +1. By these runs that charge is never stable, and in a larger cell the defect may not keep it.", "No growth is in equilibrium with so unstable a crystal. Its own atoms' chemical potentials are on average 0.06 eV higher than those that are used, and one element's may be many times that, which would shift the formation energies, but not the levels.", "The remaining notes are on the crystal's structure and ground state.", "The crystal's relaxation began in space group P-1 with 6 atoms in the primitive cell, and ended within 0.03 Å of the higher symmetry of space group C2/m."]}, "run_times": {"this_property": ["Our DFT code, r²SCAN single point, 2 runs (6 atoms): 6 s (72 k-points) and 15 s (288 k-points) on 4 vCPUs (AMD EPYC).", "Our DFT code, r²SCAN single point with band energies (6 atoms, 160 k-points, bands at 390 k-points): 10 s on 16 vCPUs (AMD EPYC).", "Our DFT code, r²SCAN single point with band energies, 2 runs (6 atoms, 160 k-points): 14 s (bands at 91 k-points) and 14 s (bands at 90 k-points) on 4 vCPUs (AMD EPYC).", "Our DFT code, HSE06 single point with band energies, 3 runs (6 atoms, 112 k-points): from 3.0 min (bands at 9 k-points) to 4.0 min (bands at 14 k-points) on 16 vCPUs (AMD EPYC), summing to 10 min.", "Our DFT code, HSE06 single point (6 atoms, 112 k-points): 87 s on 16 vCPUs (AMD EPYC).", "Our DFT code, r²SCAN single point with band energies (6 atoms, 128 k-points, bands at 4 k-points): 10 s on 4 vCPUs (AMD EPYC).", "Our DFT code, r²SCAN DFPT permittivity and Born charges with their ground state (6 atoms, 72 k-points): 91 s on 16 vCPUs (AMD EPYC).", "Our DFT code, r²SCAN DFPT Γ-point phonons with their ground state (6 atoms, 72 k-points): 4.5 min on 16 vCPUs (AMD EPYC).", "pydefect, finite-size charge corrections, 9 runs: 2 to 3 s each on 4 vCPUs, summing to 21 s.", "Its runs, timed or not, include those on the perfect crystal, and any on an element, but not those behind its hull of competing phases."]}}